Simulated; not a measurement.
{"formula": "Ba4NiGa3", "space_group": "Pmm2", "property": "electric field gradients and quadrupole couplings", "method": {"name": "r²SCAN", "program": "our DFT code", "known_error": "In our tests on 74 crystals, 83 quadrupole couplings of various elements lay typically 10% from the measured ones, and within 25% four times in five, though small ones can be far off."}, "notes": ["The gradients are for atoms at rest. Vzz is the tensor's principal value of largest size. A coupling is the size of eQVzz/h, for the isotope's tabulated quadrupole moment Q (Stone, IAEA, INDC(NDS)-0833, 2021). A site's number counts its element's sites in the structure's order.", "The gradient at Ni is less sure than the known error says. In our repeats of gradients over 0.3 × 10²¹ V/m² that passed our other checks, our DFT code's and VASP's sizes differed by over a quarter at 17 of 48 sites of Ni and 12 of 44 of Ir, against 4% of all others."], "caution": "Some of these results are doubtful; see the notes after them.", "structure": {"cell": {"a": 4.572, "b": 5.281, "c": 10.925}, "sites": [["Ba", "1a", 0, 0, 0], ["Ba", "1b", 0, 0.5, 0.4736], ["Ba", "1c", 0.5, 0, 0.6854], ["Ba", "1d", 0.5, 0.5, 0.1844], ["Ni", "1a", 0, 0, 0.3154], ["Ga", "1b", 0, 0.5, 0.7865], ["Ga", "1c", 0.5, 0, 0.3606], ["Ga", "1d", 0.5, 0.5, 0.8864]], "relaxed_in": "r²SCAN", "starting_structure": "a calculated one from the Alexandria database"}, "values": {"sites": {"Ba1": {"Vzz_1e21_V_per_m2": 1.3, "asymmetry": 0.0, "isotope": "137Ba", "quadrupole_coupling_size_MHz": 7.44, "highest_NQR_line_MHz": 3.72}, "Ba2": {"Vzz_1e21_V_per_m2": -10.5, "asymmetry": 0.46, "isotope": "137Ba", "quadrupole_coupling_size_MHz": 59.8, "highest_NQR_line_MHz": 31.0}, "Ba3": {"Vzz_1e21_V_per_m2": -2.69, "asymmetry": 0.91, "isotope": "137Ba", "quadrupole_coupling_size_MHz": 15.3, "highest_NQR_line_MHz": 8.66}, "Ba4": {"Vzz_1e21_V_per_m2": -9.46, "asymmetry": 0.97, "isotope": "137Ba", "quadrupole_coupling_size_MHz": 54.0, "highest_NQR_line_MHz": 31.0}, "Ni": {"Vzz_1e21_V_per_m2": 2.8, "asymmetry": 0.38, "isotope": "61Ni", "quadrupole_coupling_size_MHz": 11.0, "highest_NQR_line_MHz": 5.61}, "Ga1": {"Vzz_1e21_V_per_m2": 6.01, "asymmetry": 0.07, "Vzz_axis": "along c", "isotope": "69Ga", "quadrupole_coupling_size_MHz": 24.9, "highest_NQR_line_MHz": 12.4}, "Ga2": {"Vzz_1e21_V_per_m2": -11.6, "asymmetry": 0.04, "Vzz_axis": "along a", "isotope": "69Ga", "quadrupole_coupling_size_MHz": 47.9, "highest_NQR_line_MHz": 23.9}, "Ga3": {"Vzz_1e21_V_per_m2": 5.48, "asymmetry": 0.2, "Vzz_axis": "along c", "isotope": "69Ga", "quadrupole_coupling_size_MHz": 22.7, "highest_NQR_line_MHz": 11.4}}}, "ground_state": {"method": "r²SCAN", "program": "our DFT code", "energy_above_hull_meV_per_atom": 62, "magnetic_order": "none"}, "notes_on_the_results": {"notes": ["By Löwdin's projections, Ga1's p orbital along the axis of Vzz holds 0.70 electrons, and the two across it 0.79 each on average; Ga2's p orbital along the axis of Vzz holds 0.93 electrons, and the two across it 0.79 each on average; Ga3's p orbital along the axis of Vzz holds 0.70 electrons, and the two across it 0.79 each on average. These counts move charge from anions to cations, so they compare only between sites with like neighbours, and to about 0.03 electron. In our tests an imbalance of under 0.2 electron followed the gradient poorly.", "At Ba1, Ba2, Ba3, Ba4 and Ni, a coarser mesh of k-points may change the gradient by up to a quarter, or by 0.04 × 10²¹ V/m² where it is small.", "Where the asymmetry is near 1, Vzz's sign and axis say little."]}, "run_times": {"this_property": ["Our DFT code, r²SCAN single point with electric field gradients, 2 runs (8 atoms): 24 s (720 k-points) and 46 s (1,440 k-points) on 16 vCPUs (AMD EPYC).", "Our DFT code, r²SCAN single point (8 atoms, 336 k-points): 70 s on 4 vCPUs (AMD EPYC).", "Together these used 23 vCPU-minutes."]}}